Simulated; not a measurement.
{"formula": "La3GaO6", "space_group": "Cmc2_1", "property": "lattice thermal conductivity", "of": {"temperature_K": 300}, "method": {"name": "the phonons' Boltzmann equation with three-phonon, four-phonon and isotope scattering, and wave-like tunnelling between branches, on forces from r²SCAN", "program": "The DFT code, phono3py 4.13 and FourPhonon 1.3, with our own scripts for the force constants", "known_error": "In our test of r²SCAN near 300 K on 44 crystals that are bonded in three dimensions, it lay typically 13% above single crystals' measured values and 50% above polycrystals', and one in ten was off by a factor of 2."}, "notes": ["The crystal is taken as perfectly ordered, and any mixing of its elements on one kind of site, as in a solid solution, would usually lower the conductivity, and greatly if their masses differ widely.", "The conductivity is a mean over directions, for the perfect lattice as it is at 0 K, whether or not that survives to this temperature.", "The force constants were fitted to the forces in 70 randomly displaced supercells, with Born charges found by perturbation theory with r²SCAN.", "The strongest bonds set the cubic forces' share, which says little of a loosely held atom.", "The carriers' medians are weighted by the heat that each mode carries, and that of the free path needn't be the product of the other two. These medians follow whichever modes still carry the heat, so more scattering can raise them.", "Branches are counted from the lowest at each wavevector.", "The phonons' mesh has 270 wavevectors, and a listed mode's share of the heat is that of all its equivalent wavevectors together. The modes nearest Γ also stand for the longer waves that the mesh misses, so their shares, and those of the lowest frequencies, depend on the mesh.", "Tunnelling between branches is in the conductivity, and is left out of the shares of the heat and of the medians.", "The grains' walls are taken to scatter every phonon. The values by axis within one grain have the bulk crystal's tunnelling.", "An element's sites are numbered in the order in which the structure lists them.", "Wavevectors q are in the reciprocal axes of the conventional cell. After ≡ comes the shortest equivalent one.", "The remaining notes are on the crystal's structure and ground state.", "The gap in r²SCAN is typically 20 to 30% too narrow, by our tests."], "structure": {"cell": {"a": 9.404, "b": 11.829, "c": 5.684}, "sites": [["La", "4a", 0, 0.1053, 0], ["La", "8b", 0.1937, 0.3929, 0.0375], ["Ga", "4a", 0, 0.3085, 0.5752], ["O", "4a", 0, 0.286, 0.2537], ["O", "4a", 0, 0.4547, 0.6992], ["O", "8b", 0.1516, 0.2402, 0.7365], ["O", "8b", 0.159, 0.0114, 0.2719]], "relaxed_in": "r²SCAN", "starting_structure": "a calculated one from the Materials Project"}, "values": {"conductivity_W_per_m_K": 3.2, "conductivity_by_axis_W_per_m_K": {"a": 3.0, "b": 2.5, "c": 4.2}, "isotopically_pure_conductivity_W_per_m_K": 3.2, "conductivity_in_100_nm_grains_W_per_m_K": 2.2, "conductivity_by_axis_within_one_100_nm_grain_W_per_m_K": {"a": 2.0, "b": 1.8, "c": 2.7}, "frequency_below_which_heat_is_carried_in_100_nm_grains_cm-1": {"50%": 56, "90%": 183}, "percent_of_heat_by_the_lowest_three_branches_in_100_nm_grains": 65, "lattice_thermal_diffusivity_mm2_per_s": 1.5, "isochoric_heat_capacity_MJ_per_m3_K": 2.18, "heat_carriers": {"median_free_path_nm": 44, "median_speed_km_per_s": 2.6, "median_lifetime_ps": 13, "percent_of_heat_capacity_that_carries_half_the_heat": 0.43}, "frequency_below_which_heat_is_carried_cm-1": {"50%": 44, "90%": 132}, "percent_of_heat_by_frequency_cm-1": {"0 to 25": 10, "25 to 50": 44, "50 to 75": 22, "75 to 100": 8, "100 to 125": 4, "125 to 150": 3, "150 to 175": 1, "175 to 200": 1, "200 to 225": 1, "225 to 250": 0, "over 250": 5}, "percent_of_heat_by_branch": {"1": 19, "2": 33, "3": 24, "4": 5, "5": 2, "6": 1, "7 to 60": 16}, "modes_that_carry_the_most_heat": [{"branch": 3, "at": "q = (0, 0, 1/9)", "equivalent_wavevectors": 2, "frequency_cm-1": 40, "speed_km_per_s": 6.0, "lifetime_ps": 44, "percent_of_heat": 7.7}, {"branch": 2, "at": "q = (1/5, 0, 1/9)", "equivalent_wavevectors": 4, "frequency_cm-1": 29, "speed_km_per_s": 3.0, "lifetime_ps": 48, "percent_of_heat": 4.1}, {"branch": 3, "at": "q = (1/5, 0, 0)", "equivalent_wavevectors": 2, "frequency_cm-1": 39, "speed_km_per_s": 5.4, "lifetime_ps": 24, "percent_of_heat": 3.9}, {"branch": 2, "at": "q = (1/5, 1/3, 0)", "equivalent_wavevectors": 4, "frequency_cm-1": 34, "speed_km_per_s": 2.9, "lifetime_ps": 38, "percent_of_heat": 3.9}, {"branch": 2, "at": "q = (0, 0, 1/9)", "equivalent_wavevectors": 2, "frequency_cm-1": 19, "speed_km_per_s": 2.9, "lifetime_ps": 90, "percent_of_heat": 3.7}, {"branch": 3, "at": "q = (1/5, 0, 1/9)", "equivalent_wavevectors": 4, "frequency_cm-1": 52, "speed_km_per_s": 5.1, "lifetime_ps": 13, "percent_of_heat": 3.3}, {"branch": 2, "at": "q = (1/5, 1/3, 1/9)", "equivalent_wavevectors": 8, "frequency_cm-1": 38, "speed_km_per_s": 2.6, "lifetime_ps": 20, "percent_of_heat": 2.8}, {"branch": 3, "at": "q = (0, 1/3, 1/9)", "equivalent_wavevectors": 4, "frequency_cm-1": 62, "speed_km_per_s": 5.1, "lifetime_ps": 8.9, "percent_of_heat": 2.7}], "heat_capacity_weighted_anharmonic_linewidth_percent_of_frequency": 2.6, "cubic_forces_at_classical_thermal_displacements_percent_of_harmonic": 17, "four_phonon_percent_of_heat_carrying_phonons_scattering": 6, "tunnelling_percent_of_conductivity": 11}, "ground_state": {"method": "r²SCAN", "program": "dft", "energy_above_hull_meV_per_atom": 0, "magnetic_order": "none"}, "notes_on_the_results": {"notes": ["The conductivity would be 6% higher without four-phonon scattering, and unchanged in the relaxation-time approximation.", "Our own correction for the longest sound waves, which phono3py's mesh samples poorly, gives 17% of the conductivity.", "Tunnelling isn't calculated again for the mean values without four-phonon scattering, with one isotope of each element and in grains, but is held at 0.37 W/(m K).", "By the fitted force constants, the lowest optical mode at Γ is 65 cm⁻¹, with 82% of its kinetic energy on La (62% on La2 and 20% on La1) and 11% on Ga; and the lowest mode of the waves that double the cell, at the zone-boundary point q = (1, 0, 0) ≡ (0, 1, 0), is 50 cm⁻¹, with 79% of its kinetic energy on La (77% on La2) and 11% on Ga.", "A separate calculation of its harmonic spectrum, by frozen waves, found no imaginary mode at its own wavevectors."]}, "run_times": {"this_property": ["Drawing of randomly displaced supercells: 2 s on 4 vCPUs (AMD EPYC).", "r²SCAN single point, 66 runs: from 10 s (60 atoms, 6 k-points) to 44 s (100 atoms, 2×2×2 k-mesh) on 16 vCPUs (AMD EPYC), summing to 23 min.", "r²SCAN single point, 8 runs: from 20 s (60 atoms, 3 k-points) to 26 s (60 atoms, 4 k-points) on 4 vCPUs (AMD EPYC), summing to 3.1 min.", "r²SCAN DFPT permittivity and Born charges with their ground state (20 atoms, 32 k-points, further k-points of its own for the field's response): 18 s on 16 vCPUs (AMD EPYC).", "phono3py and FourPhonon, phonon Boltzmann transport with three-phonon scattering and randomly sampled four-phonon processes, after a fit of force constants to given forces (20 atoms, 270 three-phonon q-points): 4.4 min on 16 vCPUs (AMD EPYC).", "Together these used 7.6 vCPU-hours."]}}